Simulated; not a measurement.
{"formula": "SrIrVO6", "space_group": "C2", "property": "magnetic ordering temperature, exchange couplings and magnons", "method": {"name": "r²SCAN fit to collinear orders' energies, with a classical Monte Carlo", "program": "The DFT code and UppASD 6.0.2", "known_error": "On insulators in our tests, it came within a quarter of the measured ordering temperature for 8 of 17, and was mostly too high."}, "notes": ["These values belong to the calculated collinear order, which may well not be the real one, and another order would have others.", "The couplings are from the energies of collinear orders, with the relaxed crystal held. 24 runs were made, in cells of up to 72 atoms. The k-meshes have 24 to 45 points.", "The model leaves out anisotropy, which can hold a collinear order against a small gain.", "The Curie–Weiss temperature is much rougher than an ordering temperature, and can have the wrong sign where couplings compete.", "A coupling's neighbours are the number of such pairs that an atom of its first site has, on average.", "With the same couplings, quantum spins S would have mean-field and Curie–Weiss temperatures (S + 1)/S times as large as these classical ones.", "The values leave out spin–orbit coupling.", "The remaining notes are on the crystal's structure and ground state.", "With spin–orbit coupling a gap in r²SCAN is usually too narrow, so it needn't be nearer the real one than the gap without.", "The magnetic orders were compared without spin–orbit coupling, which is strong on Ir, and can change which is lowest.", "r²SCAN can choose the wrong magnetic order, or give one to a crystal that really has none."], "caution": "Some of these results are doubtful; see the notes after them.", "values": {"neel_temperature_K": null, "mean_field_temperature_K": null, "curie_weiss_temperature_K": -54, "model_keeps_the_order": false, "magnon_bandwidth_meV": null, "mean_spins_with_what_they_induce_μB": {"Ir": 2.0}, "chief_couplings": [{"pair": "Ir–Ir", "distance_Å": 5.0, "neighbours": 2, "spins": "parallel", "J_meV": -1.56}, {"pair": "Ir–Ir", "distance_Å": 5.18, "neighbours": 2, "spins": "opposed", "J_meV": -2.09}, {"pair": "Ir–Ir", "distance_Å": 5.18, "neighbours": 2, "spins": "opposed", "J_meV": -1.86}, {"pair": "Ir–Ir", "distance_Å": 5.2, "neighbours": 1, "spins": "opposed", "J_meV": -0.81}, {"pair": "Ir–Ir", "distance_Å": 5.35, "neighbours": 1, "spins": "parallel", "J_meV": -0.41}, {"pair": "Ir–Ir", "distance_Å": 7.2, "neighbours": 1, "spins": "opposed", "J_meV": -0.26}, {"pair": "Ir–Ir", "distance_Å": 7.33, "neighbours": 1, "spins": "parallel", "J_meV": -0.5}, {"pair": "Ir–Ir", "distance_Å": 7.35, "neighbours": 1, "spins": "parallel", "J_meV": -0.14}, {"pair": "Ir–Ir", "distance_Å": 7.39, "neighbours": 2, "spins": "parallel", "J_meV": -0.37}]}, "structure": {"cell": {"a": 11.584, "b": 8.758, "c": 5.18, "beta": 114.58}, "sites": [["Sr", "2a", 0, 0, 0], ["Sr", "2b", 0, 0.4171, 0.5], ["Ir", "4c", 0.2466, 0.7893, 0.7307], ["V", "4c", 0.2274, 0.6322, 0.2111], ["O", "4c", 0.1475, 0.7795, 0.2961], ["O", "4c", 0.1479, 0.2468, 0.8754], ["O", "4c", 0.1501, 0.1616, 0.3927], ["O", "4c", 0.1503, 0.6294, 0.8235], ["O", "4c", 0.1521, 0.471, 0.2846], ["O", "4c", 0.1519, 0.9497, 0.7791]], "relaxed_in": "r²SCAN", "starting_structure": "a calculated one from the Alexandria database"}, "ground_state": {"method": "r²SCAN", "program": "dft", "energy_above_hull_meV_per_atom": 115, "magnetic_order": "antiferromagnetic"}, "notes_on_the_results": {"notes": ["They are fitted to E = −Σ J e·e over pairs of unit vectors, so a positive J favours parallel spins. There are 16 couplings, out to 9.1 Å, which take in those of longer bonds. Of the couplings, 7 are too small to tell from none, and taken as none. The fit misses the energies by 0.05 meV per spin, where those energies span 9.7 meV per spin. One of the orders lies 0.77 meV per spin below the calculated order.", "All of one atom's couplings add up to: Ir +4.06 meV. In such a sum each counts as positive where it favours this order. In the model, parallel spins lie 9.0 meV per spin above this order, with the structure held.", "Cooled in UppASD, the model ends in a spiral or canted state, 1.4 meV per spin below this order. That gain is 40.4% of the cooled state's energy. In that state the Ir–Ir pairs at 5.00 Å that are parallel in this order have a mean cosine of −0.38, and the Ir–Ir pairs at 5.18 Å that are opposed in this order have a mean cosine of −0.55.", "In a classical Monte Carlo (UppASD) the cooled state orders at 14 K, against 26 K in mean field. Since that state isn't the collinear order that was calculated, neither of its temperatures is given as a value.", "The remaining notes are on the crystal's structure and ground state.", "The crystal's relaxation began in space group P312 with 9 atoms in the primitive cell, and didn't keep that symmetry.", "The pattern of the opposed spins is in doubt, since the order that was lowest in rougher runs seems to lack a change of structure by which the ground state gained.", "Against the structure on which the magnetic orders were first compared, the lowest one's relaxation strains the crystal by up to 2.0% and shifts atoms by up to 0.38 Å.", "The ground state's band edges weren't searched for again with spin–orbit coupling, so its gap with that may be too wide.", "Without a U, the gap in r²SCAN of a compound with moments on an open d shell can be several times too narrow."]}, "run_times": {"this_property": ["r²SCAN single point, 24 runs (spin-polarised): from 24 s to 90 s (both of those: 72 atoms, 24 k-points) on 16 vCPUs (AMD EPYC), summing to 23 min.", "UppASD, classical Heisenberg Monte Carlo temperature scan with the model's ground state (4 spins and 26 couplings per cell, supercells of some thousands of spins): 56 s on 16 vCPUs (AMD EPYC).", "Together these used 6.3 vCPU-hours."]}}